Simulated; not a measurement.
{"formula": "PbCuMn2Cl8", "space_group": "Cmmm", "property": "magnetic ground state among collinear orders", "method": {"name": "r²SCAN+U+rVV10 (U = 1.7 eV on Mn)", "program": "dft", "known_error": "On oxides and halides with a U in our tests, it told rightly whether a magnet has a net moment or is an antiferromagnet in 158 of 184, missed measured ordered moments by 0.3 μB on average, and gave an order to 10 of 11 that really have none. Its competing phases and elements may have used any of our builds. Put on one zero, their energies agreed within 0.13 meV per atom in nine of ten, but about one magnetic run in fifty ended in another state."}, "notes": ["The moments are spins alone, and a site's is that within a sphere whose radius is about 0.4 of its atom's shortest bond.", "A label such as Cl2 counts that element's sites, in the structure's order.", "The values with spin–orbit coupling rest on a further run, with no atom moved and the spins started along c. All the others leave it out.", "r²SCAN binds monovalent Cu in halides too weakly against divalent Cu and the metal, by 0.3 to 0.5 eV for each Cu atom in our tests against measurement. So it makes the real CuCl, CuBr and CuI unstable, and halides with less Cu too stable."], "caution": "Some of these results are doubtful; see the notes after them.", "values": {"magnetic_order": "antiferromagnetic", "kind_of_order_is_decided_in_this_method": true, "net_moment_μB_per_formula_unit": 0.0, "site_moments_μB": {"Cu": [0.55, -0.55], "Mn": [4.44, -4.44], "Cl2": [0.05, -0.05], "Cl3": [0.05, -0.05]}, "with_spin_orbit": {"sizes_of_spin_moments_μB": {"Cu": 0.55, "Mn": 4.44}}, "without_it_on_the_same_k_points": {"sizes_of_spin_moments_μB": {"Cu": 0.56, "Mn": 4.44}}, "list_of_orders": [{"order": "the ground state's order (spins opposed in none of the Mn–Mn pairs at 3.61 Å, all at 4.14 Å and all at 6.15 Å)", "energy_meV_per_magnetic_atom": -1.9}, {"order": "spins opposed in none of the Mn–Mn pairs at 3.61 Å, none at 4.14 Å and all at 6.15 Å", "energy_meV_per_magnetic_atom": -1.6}, {"order": "spins opposed in none of the Mn–Mn pairs at 3.61 Å, all at 4.14 Å and none at 6.15 Å", "energy_meV_per_magnetic_atom": -0.5}, {"order": "parallel spins on Mn with Cu opposed", "energy_meV_per_magnetic_atom": 0}, {"order": "spins opposed in all of the Mn–Mn pairs at 3.61 Å, all at 4.14 Å and half at 6.15 Å", "energy_meV_per_magnetic_atom": 26}]}, "structure": {"cell": {"a": 8.438, "b": 8.928, "c": 7.753}, "sites": [["Pb", "2a", 0, 0, 0], ["Cu", "2d", 0, 0, 0.5], ["Mn", "4l", 0, 0.5, 0.2678], ["Cl", "4i", 0, 0.324, 0], ["Cl", "4j", 0, 0.3067, 0.5], ["Cl", "8o", 0.1985, 0, 0.2909]], "relaxed_in": "r²SCAN+U+rVV10 (U = 1.7 eV on Mn)", "starting_structure": "a calculated one from the Alexandria database"}, "ground_state": {"method": "r²SCAN+U+rVV10", "program": "dft", "energy_above_hull_meV_per_atom": 76}, "notes_on_the_results": {"notes": ["By their coarse meshes of k-points, the list's energies can be several meV off.", "The crystal's relaxation moved far from the starting structure.", "The crystal's relaxation began in space group C2/m with 12 atoms in the primitive cell, and ended within 0.03 Å of the higher symmetry of space group Cmmm.", "Spins are parallel out to 3.60 Å, and opposed in all of the Mn–Mn pairs at 4.15 Å and in all of the Cu–Mn pairs at 4.59 Å.", "This is the lowest state found from 39 collinear starts. The list's distances and energies, per Cu or Mn atom, are from rougher runs with fewer k-points, on the structure relaxed from parallel spins. With the two compared states relaxed and with the full k-points, this state lies 2.0 meV per Cu or Mn atom below the state whose large Mn spins are parallel. The list leaves out further states, from +25 up.", "The crystal has moments on Cu, which has no U, and in our tests on such compounds the gap in r²SCAN+U+rVV10 was typically a third of HSE06's."]}}